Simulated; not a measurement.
{"formula": "RbSO3F", "space_group": "Pnma", "property": "orbital make-up of the electronic states", "method": {"name": "r²SCAN, with Löwdin's projections of the states", "program": "our DFT code", "known_error": "In our tests on 61 crystals, our DFT code and VASP agreed within 0.05 eV on a centre and 1 point on a share nine times in ten, but another choice of orbitals often changes a share by 10 to 60% of itself, and typically moves a centre by 0.1 eV, or by 0.3 for an early metal's d and 0.7 for a metal's p."}, "notes": ["Our DFT code projects the states on free atoms' orbitals, made orthogonal by Löwdin's method, and our own script averages over energy, so counts and shares are approximate.", "A shell's centre is the mean energy of the middle 80% of its filled states, over all its element's atoms, and its marks are the means around their 10% and 90% points. Its count includes its share of the bonds, so a formally empty shell has one too.", "What a shell has below the lowest energy that is counted, as in the 2s bands of N, O and F, is left out, so its count can be short.", "Energies are from the valence-band top, and states are counted down to −12 eV, or −17 for Rb 4p. A shell may have gaps between its marks, so its centre is a mean and needn't be a level. Weight in a distant band can pull a mark far out, and the centre too.", "The shares of the highest filled and the lowest empty state are means over any states that are degenerate with them. Those within 0.3 eV can differ, since a flatter band nearby can outweigh that state.", "These states are calculated without spin–orbit coupling, which would split Rb 4p.", "The remaining notes are on the crystal's structure and ground state.", "The gap in r²SCAN is typically 20 to 30% too narrow, by our tests."], "caution": "Some of these results are doubtful; see the notes after them.", "structure": {"cell": {"a": 8.881, "b": 6.045, "c": 7.5}, "sites": [["Rb", "4c", 0.179, 0.25, 0.1636], ["S", "4c", 0.0579, 0.25, 0.7038], ["O", "4c", 0.4295, 0.25, 0.9128], ["O", "8d", 0.0826, 0.0488, 0.8039], ["F", "4c", 0.1996, 0.25, 0.5665]], "relaxed_in": "r²SCAN", "starting_structure": "a calculated one from the Materials Project"}, "values": {"filled_shells": {"Rb 4p": {"electrons_per_atom": 6.0, "centre_eV": -7.84, "lower_mark_eV": -7.9, "upper_mark_eV": -7.2}, "S 3p": {"electrons_per_atom": 1.3, "centre_eV": -5.86, "lower_mark_eV": -8.8, "upper_mark_eV": -2.7}, "O 2p": {"electrons_per_atom": 4.9, "centre_eV": -2.49, "lower_mark_eV": -6.2, "upper_mark_eV": -0.3}, "F 2p": {"electrons_per_atom": 5.5, "centre_eV": -4.73, "lower_mark_eV": -8.6, "upper_mark_eV": -2.3}}, "shares_within_0.3_eV_of_the_valence_band_top_percent": {"O 2p": 99, "the rest": 1}, "shares_within_0.3_eV_of_the_conduction_band_bottom_percent": {"O 2p": 6, "F 2p": 3, "S 3p": 1, "the rest": 90}, "shares_of_the_highest_filled_state_percent": {"O 2p": 99, "the rest": 1}, "shares_of_the_lowest_empty_state_percent": {"O 2p": 5, "F 2p": 3, "S 3p": 1, "the rest": 91}}, "ground_state": {"method": "r²SCAN", "program": "our DFT code", "energy_above_hull_meV_per_atom": 0, "magnetic_order": "none"}, "notes_on_the_results": {"notes": ["The highest energy at which Rb 4p holds most of the states is −7.68 eV, and the next band begins 0.90 eV above that.", "The rest of the states lies in shells that aren't named, such as most elements' outer s, or in no orbital, as between the atoms. At the conduction-band bottom it is so large that the named shells are a poor description. Most metals' empty p shells aren't projected on, so their neighbours' counts and shares take in part of that weight."]}, "run_times": {"this_property": ["Our DFT code, r²SCAN single point with density of states (24 atoms, 48 k-points, 504-point k-mesh for the density of states): 57 s on 16 vCPUs (Intel Xeon)."]}}